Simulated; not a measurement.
{"formula": "RbI", "space_group": "Fm-3m", "property": "the elastic constants, and the bulk, shear and Young's moduli", "method": {"name": "small strains, starting from the crystal as relaxed in AM05", "program": "VASP 6.6.1", "run_in": "AM05", "as_run": ["VASP strained the relaxed crystal, in AM05."], "in_general": "The cell is strained slightly along each independent direction, its atoms are relaxed, and the elastic constants are read from the stresses, in the ground state's own method and magnetic order. The moduli are Hill's means for a dense polycrystal at 0 K. They say how a perfect crystal gives at first, and nothing of when it yields or breaks. Our DFT code, VASP or ABINIT gives the forces and stresses, and our own scripts fit the constants to them. Outside our DFT code they also relax the atoms, and they correct VASP's stress for its cutoff."}, "notes": ["VASP strained the relaxed crystal, in AM05."], "values": {"bulk_modulus_in_GPa": 9, "shear_modulus_in_GPa": 5, "Young's_modulus_in_GPa": 12}, "structure": {"cell": {"a": 7.452}, "sites": [["Rb", "4a", 0, 0, 0], ["I", "4b", 0.5, 0.5, 0.5]], "relaxed_in": "AM05", "starting_structure": "a measured one from the Crystallography Open Database"}, "notes_on_the_results": {"notes": ["Elastic constants in GPa (atoms relaxed under strains of about 1%): C₁₁ = 20.4, C₁₂ = 3.0, C₄₄ = 3.1.", "A polycrystal, by Hill's mean: bulk modulus 8.8 GPa, shear modulus 4.7 GPa, Young's modulus 12.0 GPa, Poisson's ratio 0.27."]}, "run_times": {"this_calculation": ["The learned potential PET-OMat, finite-difference Hessian to precondition DFT's relaxation, 2 runs (2 atoms): 1 s each on 4 vCPUs (AMD EPYC).", "VASP, AM05 relaxation in a fixed cell for the elastic constants, 2 runs (2 atoms, 6×6×6 k-mesh, 1 step): 15 to 20 s each on 16 vCPUs.", "Together these used 9.5 vCPU-minutes."]}}